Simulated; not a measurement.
{"formula": "CsMn(CN)3", "space_group": "Fm-3m", "property": "optical response and colour of a metal", "method": {"name": "r²SCAN", "program": "dft", "known_error": "In our tests on 21 metals, its reflectance near 633 nm missed the measured one by 4 percentage points in the median, but by 19 to 28 in copper, TiN and AuAl₂, and in an earlier test by 38 in VN."}, "notes": ["The spectrum is that of independent particles, without local fields or spin–orbit coupling. The free electrons' damping isn't calculated, but taken as 0.1 eV. The transitions between bands are smeared by 0.1 eV, and their lifetimes, which would smooth peaks and dips, are left out.", "A reflectance is a flat surface's at normal incidence, and the colour is that of its mirror reflection in daylight. They and ε are means over polarisations. The film is free-standing and has that mean ε, and the sunlight is AM1.5G. The sphere is far smaller than the wavelength, and a value for a range is a mean over photon energy. The dip is the lowest clear local minimum from 390 to 750 nm, and its place is only rough.", "These are the figures of the magnetic order that is given, and can change much with that order. The plasma energy and colour can be far off if the moments are false. Its magnetic order, with its orbitals, has less symmetry than the structure, and so adds to any difference between polarisations. Domains, or warmth, would average that part out.", "The lowest plasmon is taken as the first energy at which ε₁ rises through zero with an ε₂ under 2, or under 5 if that zero is sharp. The strongest peak of energy loss can lie far higher.", "The remaining notes are on the crystal's structure and ground state.", "Without a U, r²SCAN can turn an insulating salt or complex with moments into a metal.", "r²SCAN can give a metal moments that are too large, or that the real one lacks, and can choose the wrong order."], "caution": "The crystal's structure or ground state is in some doubt; see the notes after the results.", "structure": {"cell": {"a": 10.053}, "sites": [["Cs", "8c", 0.25, 0.25, 0.25], ["Mn", "4a", 0, 0, 0], ["Mn", "4b", 0.5, 0.5, 0.5], ["C", "24e", 0.1902, 0, 0], ["N", "24e", 0.3071, 0, 0]], "relaxed_in": "r²SCAN", "starting_structure": "a measured one from the Crystallography Open Database"}, "values": {"unscreened_plasma_energy_of_free_electrons_eV": 1.79, "polarisation_of_plasmon_and_onset": "in the direction in which the crystal conducts best", "lowest_plasmon_eV": 1.08, "interband_onset_eV": 3.67, "width_of_clear_window_above_plasmon_eV": 2.59, "reflectance_percent": {"450 nm": 11, "550 nm": 8, "633 nm": 5, "650 nm": 4}, "permittivity_at_633_nm": {"ε1": 2.4, "ε2": 0.25}, "dip_in_reflectance": {"wavelength_nm": 700, "reflectance_percent": 3}, "interband_ε2": {"0.5 eV": 0.11, "0.75 eV": 0.35, "1 eV": 7.3, "1.25 eV": 3.8, "1.5 eV": 1.1, "2 eV": 0.17, "3 eV": 0.05, "5 eV": 5.1}, "colour_CIELAB": {"L*": 33, "a*": -3, "b*": -11, "C*": 12}, "sunlight_absorbed_by_an_opaque_piece_percent": 82, "daylight_through_a_10_nm_film_percent": 97, "width_of_hyperbolic_range_eV": null, "absorption_of_a_small_sphere_in_water_um2_per_um3": {"400 to 700 nm": 0.74, "700 to 1350 nm": 11}, "mean_interband_ε2_from_800_to_2500_nm": 2.9}, "ground_state": {"method": "r²SCAN", "program": "dft", "energy_above_hull_meV_per_atom": 95, "magnetic_order": "ferromagnetic"}, "notes_on_the_results": {"notes": ["The free electrons' plasma energy is 1.79 eV (2.2 along a, 1.6 at 20° from c and 1.6 at 20° from b). The plasmon is given for light polarised in the direction in which the crystal conducts best. With the transitions between bands, the lowest plasmon lies at 1.08 eV, where that polarisation's ε₁ rises through zero and ε₂, with the free electrons' part, is 1.1.", "Up to 8 eV, the mean ε₂ of the transitions between bands has local peaks of 10 at 1.1 eV, 5.2 at 5.0 eV and 4.4 at 5.7 eV. For light polarised in the direction in which the crystal conducts best, the ε₂ of the transitions between bands first reaches 1 at 3.67 eV. It stays under 1 from the plasmon up to 3.67 eV, which is a clear window of 2.59 eV.", "At 633 nm, depending on the polarisation, the reflectance runs from 4 to 7%, a contrast of 4 points by the unrounded values.", "Between 0.5 and 5 eV, a small sphere of it in water absorbs with its most prominent peak at 1.35 eV, where its cross-section for each volume is 23 μm² per μm³ and ε is −1.6 + 3.2i for the polarisation that absorbs most. By 5 eV that cross-section has risen further, to 32. The sphere's plasmon needs ε₁ near −3.5 and a small ε₂.", "From 0.62 eV to 0.89 eV the crystal is hyperbolic: ε₁ is negative for one polarisation and positive for another, and in both larger in size than ε₂. The loss matters least at 0.68 eV, where ε is −5.3 + 1.9i along a and 2.9 + 0.97i along b. Its lower end is set by the positive ε₁, and just beyond it ε is 1.1 + 1.2i along b. Its upper end is set by the negative ε₁, and just beyond it ε is −1.3 + 1.4i along a.", "The order of its spins splits polarisations that the structure makes alike, so its contrast between polarisations and any hyperbolic range may owe something to that order, and aren't given as values.", "The remaining notes are on the crystal's structure and ground state.", "Its volume ends 15% smaller than in the measured structure from which it began, which is beyond the usual error.", "An atom of Mn has a shortest bond of 1.94 Å, against 2.19 in the starting structure. So it may have ended in a lower spin state than the real crystal's, and then the structure, moments and gap aren't the real one's."]}, "run_times": {"this_property": ["r²SCAN single point with independent-particle optics (16 atoms, 7×7×7 k-mesh, 139 bands, k·p interpolation between the k-points, spin-polarised): 44 s on 16 vCPUs (AMD EPYC)."]}}